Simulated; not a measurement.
{"material": "amorphous Si₄₈C₂₄B₁₇N₁₁ at 2.721 g/cm³", "nominal_atomic_percent": {"B": 17.0, "C": 24.0, "N": 11.0, "Si": 48.0}, "how_its_cells_were_made": "Learned potentials (NEPs) cooled 6 melts of about 100 atoms (starting temperature 3600 to 4000 K) at 7.8 to 33 K/ps, at the stated density. Of several coolings of each, the amorphous one of lowest energy was annealed by the learned potential PET-MAD. The amorphous ones were 6 from NEP89. VASP, in r²SCAN+rVV10 without spin, then relaxed each glass's atoms at 0 K. Springs hindered gas molecules from forming while it was hot. The density is an input. So fast a quench leaves far more dangling bonds than a real film has, and the composition may really crystallise or unmix.", "cell": "Number 6 of 6. One cell's values scatter about the glass's.", "atoms_in_the_cell": {"B": 17, "C": 24, "N": 11, "Si": 48}, "structure": {"method": "A learned potential's quench, last relaxed in r²SCAN+rVV10 by our DFT code.", "cubic_cell_side_angstrom": 10.641, "positions_angstrom": {"B": [[5.26, 7.55, 1.56], [8.42, 2.56, 1.82], [6.96, 0.21, 7.43], [10.26, 2.61, 6.71], [2.83, 6.86, 0.31], [1.72, 6.6, 6.91], [8.22, 4.37, 5.86], [1.27, 5.35, 8.07], [7.26, 5.47, 0.19], [1.2, 2.87, 5.39], [1.03, 10.19, 2.53], [3.98, 1.27, 1.53], [4.52, 6.33, 0.51], [4.16, 9.02, 1.81], [8.81, 9.86, 0.19], [4.69, 9.64, 6.49], [10.05, 8.32, 1.95]], "C": [[1.94, 4.27, 2.17], [0.4, 1.7, 7.85], [8.21, 6.0, 5.56], [0.48, 7.44, 6.32], [7.0, 8.57, 6.37], [3.26, 7.09, 6.68], [2.3, 7.17, 3.74], [0.8, 8.96, 1.59], [10.05, 0.12, 10.41], [4.14, 10.54, 2.48], [9.21, 9.61, 7.15], [10.45, 2.32, 5.12], [7.25, 1.46, 1.52], [0.84, 1.14, 2.31], [8.5, 10.61, 7.74], [6.2, 9.6, 6.79], [9.63, 3.2, 1.05], [1.13, 9.95, 4.11], [4.22, 9.44, 4.99], [9.13, 3.7, 7.09], [9.78, 7.94, 3.49], [8.89, 8.34, 0.73], [8.5, 8.7, 6.2], [10.45, 5.77, 0.18]], "N": [[7.56, 6.51, 2.8], [5.31, 6.74, 4.53], [6.86, 9.04, 3.59], [8.32, 2.72, 3.24], [8.94, 0.13, 3.83], [2.46, 9.94, 10.17], [9.93, 4.96, 3.38], [9.12, 6.55, 8.37], [0.4, 8.18, 9.34], [1.79, 9.7, 7.41], [6.28, 0.9, 4.36]], "Si": [[8.92, 6.32, 3.8], [2.95, 10.51, 4.07], [6.25, 3.78, 5.68], [3.99, 3.84, 7.29], [8.52, 9.15, 4.24], [2.45, 7.94, 1.94], [1.32, 6.4, 9.79], [0.76, 8.12, 4.49], [3.31, 8.76, 7.64], [6.22, 7.49, 3.19], [5.56, 8.98, 0.2], [4.81, 6.04, 7.41], [4.94, 4.95, 3.97], [2.01, 4.46, 6.19], [9.92, 4.94, 8.24], [9.54, 1.01, 8.82], [0.06, 1.68, 0.69], [8.32, 3.04, 8.71], [3.1, 4.85, 0.74], [10.56, 0.8, 4.02], [9.6, 7.25, 9.97], [6.04, 3.19, 9.45], [7.39, 7.17, 1.13], [5.68, 5.57, 9.62], [3.36, 0.79, 10.21], [5.66, 4.76, 1.6], [2.49, 5.24, 3.81], [2.42, 2.32, 2.42], [1.9, 0.74, 7.37], [0.84, 9.54, 10.49], [8.99, 4.49, 10.5], [6.21, 1.43, 6.01], [7.02, 0.14, 0.18], [9.27, 7.05, 6.63], [3.52, 8.54, 9.94], [2.58, 4.14, 9.16], [5.63, 2.43, 1.15], [3.72, 7.65, 4.91], [5.66, 0.9, 8.99], [6.53, 6.8, 5.96], [0.31, 8.84, 7.58], [2.94, 2.12, 4.73], [3.98, 1.55, 6.74], [7.61, 1.16, 3.33], [9.26, 3.6, 4.34], [0.06, 4.62, 1.82], [1.47, 2.21, 9.46], [5.47, 10.12, 3.77]]}}, "density": {"method": "It's an input.", "g_per_cm3": 2.72}, "pressure": {"method": "The static pressure at that density, in r²SCAN+rVV10 by our DFT code.", "known_error": "It was within 1.5 GPa of VASP's in 19 films. It depends on the quench, and isn't a prediction of a deposited film's stress.", "gpa": -2.4}, "thermal_conductivity": {"method": "Calculated by the harmonic theory of Allen and Feldman, in r²SCAN+rVV10 without spin, by our plane-wave PAW DFT code. That relaxed the cell's atoms again at its volume, to 0.003 eV/Å, and found its force constants by perturbation theory, at 500 eV and the k-point (¼, ¼, ¼). They were interpolated to 4×4×4 wavevectors. The long-ranged forces of the Born charges are left out in this cell, where the filled and empty levels at that k-point, which may be a defect's, lie within 0.5 eV, and the levels there are smeared by 0.05 eV. A mode's diffusivity sums its couplings to the others by the heat flux, and we gave that sum's delta function a Gaussian's standard deviation of 1.6 meV, which is four spacings of the lower half of the modes. The modes have Bose–Einstein statistics, and the structure is frozen at every temperature. Anharmonicity, the long free paths of sound waves, any electrons' heat and a film's interfaces are left out.", "known_error": "It failed its check, and can read far too low. For 17 films of silicon nitride, silicon and carbon at room temperature, it gave a median 0.7 of the measured value, and 0.4 to 1.0 for eight in ten. It told them apart no better than one constant does. Hydrogenated silicon came out at a third of the measured value, and a bulk diamond-like carbon at under a tenth. Three carbon films read 0.8 to 1.5 at room temperature, and 0.4 to 0.9 at 100 K.", "cautions": ["Some of these results are doubtful; see the notes after them."], "at_300_k_w_per_m_k": 1.03, "along_x_y_and_z_at_300_k_w_per_m_k": [1.12, 1.03, 0.943], "by_temperature_w_per_m_k": {"100 K": 0.445, "150 K": 0.682, "200 K": 0.846, "250 K": 0.956, "300 K": 1.03, "400 K": 1.12, "500 K": 1.17, "600 K": 1.2}, "notes_on_the_results": {"cautions": ["In this cell, halving or doubling the Gaussian changes the value at 100 K by 16%."]}}, "run_times": ["r²SCAN+rVV10 relaxation, perturbation theory and Allen–Feldman sums in our DFT code (100 atoms): 483 s on 16 vCPUs (AMD EPYC)."]}